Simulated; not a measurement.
{"formula": "Cs3Pb2US6", "space_group": "C2/m", "property": "refractive index and optical absorption", "method": {"name": "r²SCAN+rVV10 by independent particles, moved to HSE06's gap, without excitons, local fields, phonons or spin–orbit coupling", "program": "dft", "known_error": "We have no test on magnets, and in our tests on 54 other crystals with direct gaps over 1.2 eV, it missed the refractive index measured below the gap by 3% on average."}, "notes": ["In a magnet one shift for all transitions is crude, and those within an ion's own shell, which colour many such crystals, are missing. With Pb and uranium, spin–orbit coupling could lower the edge by anything from almost nothing to about 1.2 eV, and no value from this spectrum is corrected for that. If p, d or f levels of Pb and uranium form a band edge, spin–orbit coupling mixes them, which can brighten a weak or forbidden transition, though not one that parity forbids, and can shrink the spread between polarisations. r²SCAN+rVV10 misplaces the f levels of uranium, so the transitions from or to them are unreliable.", "Spin–orbit coupling, which is left out, splits a partly filled f shell, and may change the gap and this spectrum markedly.", "The onsets share the error of HSE06's gap. We have no test on such magnets, and in our tests on four magnetic dioxides of actinides HSE06 missed the measured gap by 0.3 eV on average.", "Coordinates of k are in the reciprocal axes of the conventional cell.", "The remaining notes are on the crystal's structure and ground state.", "A partly filled 5f shell has several states in r²SCAN, and a calculation can end in one that is up to 0.1 eV per atom above the lowest, with another gap and another ranking of the magnetic orders.", "The ground state's moments on uranium are the spins alone, without the orbital moments that spin–orbit coupling brings. The real moments on uranium, and their order, may be quite different, or they may vanish.", "r²SCAN puts the filled 5f levels of uranium too high and the empty ones too low, so the real gap may be much wider than r²SCAN's.", "With spin–orbit coupling a gap in r²SCAN+rVV10 is usually too narrow, so it needn't be nearer the real one than the gap without.", "r²SCAN+rVV10 can choose the wrong magnetic order, or give one to a crystal that really has none."], "caution": "The crystal's structure or ground state is in some doubt; see the notes after the results.", "values": {"refractive_index_at_long_wavelengths": 2.39, "electronic_permittivity": 5.73, "refractive_index_at_589_nm": 2.57, "refractive_index_at_589_nm_by_polarisation": {"perpendicular to the ab plane": 2.39, "along b": 2.65, "along a": 2.66}, "birefringence_at_long_wavelengths": 0.189, "birefringence_at_589_nm": 0.269, "abbe_number": null, "onset_of_direct_absorption_at_1_per_μm_eV": 2.75, "onset_above_band_gap_eV": 0.48, "onset_of_direct_absorption_at_10_per_μm_eV": 3.12, "direct_absorption_at_589_nm_per_μm": 0, "efficiency_of_an_ideal_solar_cell_0.5_μm_thick_by_direct_absorption_percent": 7.4}, "structure": {"cell": {"a": 7.366, "b": 12.687, "c": 8.241, "beta": 106.97}, "sites": [["Cs", "2a", 0, 0, 0], ["Cs", "4g", 0, 0.3207, 0], ["Pb", "4h", 0, 0.1653, 0.5], ["U", "2d", 0, 0.5, 0.5], ["S", "4i", 0.2665, 0, 0.6925], ["S", "8j", 0.2112, 0.35, 0.6857]], "relaxed_in": "r²SCAN+rVV10", "starting_structure": "a calculated one from the Alexandria database"}, "ground_state": {"method": "r²SCAN+rVV10", "program": "dft", "energy_above_hull_meV_per_atom": 0, "magnetic_order": "ferromagnetic", "kind_of_order_is_decided_in_this_method": false}, "notes_on_the_results": {"notes": ["Every transition is moved up by 0.78 eV, which makes the least direct gap 2.27 eV, as in HSE06. That is also its band gap.", "The transition across r²SCAN+rVV10's least direct gap, at the zone-boundary point k = (0, 0, 0.5), is forbidden or nearly so: its Kane energy 2|p|²/m is under 0.01 eV. The first transition at that point whose mean Kane energy is 1 eV or more lies 1.96 eV higher.", "Direct absorption that is under 1 per μm, but can still matter in a thick piece, begins at the least direct gap of 2.27 eV.", "Some polarisation reaches 1 per μm at 2.73 eV, and at 3.03 eV all of them do, a spread of 0.31 eV. The first polarisation lies along b and the last nearly perpendicular to the ab plane, 90° apart.", "Up to 9 eV, the mean ε₂, smoothed by 0.1 eV, has peaks of 3.7 at 3.6 eV, 10 at 5.1 eV and 4.0 at 8.4 eV.", "The mean index rises by 0.1788 from 656 to 486 nm, for an Abbe number of 8.8, which doesn't count, since the crystal absorbs at or near those wavelengths.", "Sunlight (AM1.5G) offers 9.4 mA/cm² above the band gap of 2.27 eV, of which a film 500 nm thick on a mirror, with no reflection at its front, absorbs 4.1. With only the radiative loss of a perfect absorber with that gap, a film's efficiency would be 7.4%.", "The remaining notes are on the crystal's structure and ground state.", "The magnetic order is undecided, since the lowest states are too close to rank with confidence. The spins lie 7.3 Å or more apart and hardly couple, so they would be paramagnetic at all but the lowest temperatures.", "The gap depends on the order: in r²SCAN+rVV10 and on the same k-points, another state, with opposed spins and no net moment, has a gap that is 0.09 eV wider."]}, "run_times": {"this_property": ["HSE06 single point with band energies, 2 runs (12 atoms, 3×3×3 k-mesh, bands at 6 k-points, spin-polarised): 4.4 to 13 min each on 16 vCPUs (Intel Xeon).", "PBEsol+U single point, 2 runs (12 atoms, 8 k-points, spin-polarised): 8 to 9 s each on 4 vCPUs (AMD EPYC).", "PBEsol+U search for the lowest filling of the orbitals (12 atoms, 8 k-points, spin-polarised, light settings): 98 s on 4 vCPUs (AMD EPYC).", "r²SCAN+rVV10 single point with independent-particle optics, 2 runs (12 atoms, 144 k-points, spin-polarised): 69 s (1 k-point for the optics, 32 empty bands) and 7.1 min (77 empty bands, k·p interpolation between the k-points) on 16 vCPUs (Intel Xeon).", "Together these used 7.1 vCPU-hours."]}}